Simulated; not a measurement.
{"formula": "RbMgH3", "space_group": "P6_3/mmc", "property": "infrared spectrum", "method": {"name": "r²SCAN, from the harmonic vibrations at Γ and the Born charges", "program": "dft", "known_error": "In our tests of r²SCAN on 200 measured infrared and Raman lines of 41 crystals, half of the frequencies were within 1.6% and nine in ten within 7%, soft ones worst, but no intensity was compared with a measurement."}, "notes": ["By symmetry, the optical modes are 5A1g + 6E1g + 8E2g, seen in Raman spectra alone; 6A2u + 8E1u, seen in infrared spectra alone; and A1u + 2A2g + 6B1g + 2B1u + B2g + 6B2u + 7E2u, seen in neither.", "Only a few kinds of bond are examined in naming a mode's motion, so it may also stretch others.", "The lines are at their harmonic, transverse frequencies. Stability away from Γ wasn't calculated. Intensities are areas, averaged over directions and for a mole of the formula as it's written. A relative one has the largest as 100, and is null where symmetry forbids the line. Brackets give the direction of the field that is absorbed. Only the main shares of the kinetic energy are given.", "The remaining notes are on the crystal's structure and ground state.", "The gap in r²SCAN is typically 20 to 30% too narrow, by our tests."], "caution": "Some of these results are doubtful; see the notes after them.", "structure": {"cell": {"a": 5.885, "c": 14.271}, "sites": [["Rb", "2b", 0, 0, 0.25], ["Rb", "4f", "1/3", "2/3", 0.0956], ["Mg", "2a", 0, 0, 0], ["Mg", "4f", "1/3", "2/3", 0.654], ["H", "6h", 0.5239, 0.0478, 0.25], ["H", "12k", 0.166, 0.332, 0.5798]], "relaxed_in": "r²SCAN", "starting_structure": "a calculated one from the Materials Project"}, "values": {"infrared_active_lines": 14, "strongest_line_cm-1": 643, "its_intensity_km_per_mol": 2413, "total_intensity_km_per_mol": 8699, "highest_polar_longitudinal_frequency_cm-1": 1256, "lines": [{"frequency_cm-1": 61, "symmetry": "E2g", "relative_intensity": null, "raman_active": true, "kinetic_energy": "Rb 89%"}, {"frequency_cm-1": 64, "symmetry": "E2u", "relative_intensity": null, "raman_active": false, "kinetic_energy": "Rb 83%, Mg 16%"}, {"frequency_cm-1": 79, "symmetry": "B1g", "relative_intensity": null, "raman_active": false, "kinetic_energy": "Rb 99%"}, {"frequency_cm-1": 83, "symmetry": "B2u", "relative_intensity": null, "raman_active": false, "kinetic_energy": "Rb 100%"}, {"frequency_cm-1": 87, "symmetry": "A1g", "relative_intensity": null, "raman_active": true, "kinetic_energy": "Rb 100%"}, {"frequency_cm-1": 88, "symmetry": "A2u (∥ c)", "relative_intensity": 0, "raman_active": false, "kinetic_energy": "Rb 96%"}, {"frequency_cm-1": 91, "symmetry": "E1g", "relative_intensity": null, "raman_active": true, "kinetic_energy": "Rb 96%"}, {"frequency_cm-1": 94, "symmetry": "E1u (⊥ c)", "relative_intensity": 0, "raman_active": false, "kinetic_energy": "Rb 98%"}, {"frequency_cm-1": 99, "symmetry": "B1g", "relative_intensity": null, "raman_active": false, "kinetic_energy": "Rb 99%"}, {"frequency_cm-1": 100, "symmetry": "E2g", "relative_intensity": null, "raman_active": true, "kinetic_energy": "Rb 100%"}, {"frequency_cm-1": 155, "symmetry": "A2u (∥ c)", "relative_intensity": 0, "raman_active": false, "kinetic_energy": "Mg 70%, Rb 26%"}, {"frequency_cm-1": 174, "symmetry": "E1u (⊥ c)", "relative_intensity": 0, "raman_active": false, "kinetic_energy": "Mg 71%, Rb 25%"}, {"frequency_cm-1": 175, "symmetry": "E2u", "relative_intensity": null, "raman_active": false, "kinetic_energy": "Mg 80%, Rb 17%"}, {"frequency_cm-1": 183, "symmetry": "B1g", "relative_intensity": null, "raman_active": false, "kinetic_energy": "Mg 94%"}, {"frequency_cm-1": 208, "symmetry": "E2g", "relative_intensity": null, "raman_active": true, "kinetic_energy": "Mg 83%"}, {"frequency_cm-1": 216, "symmetry": "E1g", "relative_intensity": null, "raman_active": true, "kinetic_energy": "Mg 93%"}, {"frequency_cm-1": 216, "symmetry": "B2u", "relative_intensity": null, "raman_active": false, "kinetic_energy": "Mg 96%"}, {"frequency_cm-1": 255, "symmetry": "E1u (⊥ c)", "relative_intensity": 1, "raman_active": false, "kinetic_energy": "Mg 96%"}, {"frequency_cm-1": 259, "symmetry": "A2u (∥ c)", "relative_intensity": 0, "raman_active": false, "kinetic_energy": "Mg 97%"}, {"frequency_cm-1": 262, "symmetry": "E2u", "relative_intensity": null, "raman_active": false, "kinetic_energy": "Mg 100%"}, {"frequency_cm-1": 352, "symmetry": "A1g", "relative_intensity": null, "raman_active": true, "kinetic_energy": "Mg 98%"}, {"frequency_cm-1": 358, "symmetry": "B2u", "relative_intensity": null, "raman_active": false, "kinetic_energy": "Mg 99%"}, {"frequency_cm-1": 487, "symmetry": "A2g", "relative_intensity": null, "raman_active": false, "kinetic_energy": "H 100%"}, {"frequency_cm-1": 524, "symmetry": "E1g", "relative_intensity": null, "raman_active": true, "kinetic_energy": "H 97%"}, {"frequency_cm-1": 527, "symmetry": "B1u", "relative_intensity": null, "raman_active": false, "kinetic_energy": "H 100%"}, {"frequency_cm-1": 537, "symmetry": "E2g", "relative_intensity": null, "raman_active": true, "kinetic_energy": "H 99%"}, {"frequency_cm-1": 557, "symmetry": "B2g", "relative_intensity": null, "raman_active": false, "kinetic_energy": "H 100%"}, {"frequency_cm-1": 597, "symmetry": "E2u", "relative_intensity": null, "raman_active": false, "kinetic_energy": "H 96%"}, {"frequency_cm-1": 602, "symmetry": "E1u (⊥ c)", "relative_intensity": 91, "raman_active": false, "kinetic_energy": "H 97%"}, {"frequency_cm-1": 615, "symmetry": "A2g", "relative_intensity": null, "raman_active": false, "kinetic_energy": "H 100%"}, {"frequency_cm-1": 643, "symmetry": "A2u (∥ c)", "relative_intensity": 100, "raman_active": false, "kinetic_energy": "H 93%"}, {"frequency_cm-1": 662, "symmetry": "A1u", "relative_intensity": null, "raman_active": false, "kinetic_energy": "H 100%"}, {"frequency_cm-1": 681, "symmetry": "E1u (⊥ c)", "relative_intensity": 84, "raman_active": false, "kinetic_energy": "H 96%"}, {"frequency_cm-1": 683, "symmetry": "B1u", "relative_intensity": null, "raman_active": false, "kinetic_energy": "H 100%"}, {"frequency_cm-1": 708, "symmetry": "E2u", "relative_intensity": null, "raman_active": false, "kinetic_energy": "H 100%"}, {"frequency_cm-1": 722, "symmetry": "E2g", "relative_intensity": null, "raman_active": true, "kinetic_energy": "H 94%"}, {"frequency_cm-1": 761, "symmetry": "E1u (⊥ c)", "relative_intensity": 21, "raman_active": false, "kinetic_energy": "H 98%"}, {"frequency_cm-1": 789, "symmetry": "E1g", "relative_intensity": null, "raman_active": true, "kinetic_energy": "H 100%"}, {"frequency_cm-1": 819, "symmetry": "E2g", "relative_intensity": null, "raman_active": true, "kinetic_energy": "H 100%"}, {"frequency_cm-1": 842, "symmetry": "E1g", "relative_intensity": null, "raman_active": true, "kinetic_energy": "H 100%", "motion": "stretches Mg–H"}, {"frequency_cm-1": 843, "symmetry": "B1g", "relative_intensity": null, "raman_active": false, "kinetic_energy": "H 99%"}, {"frequency_cm-1": 853, "symmetry": "A1g", "relative_intensity": null, "raman_active": true, "kinetic_energy": "H 99%"}, {"frequency_cm-1": 856, "symmetry": "E2u", "relative_intensity": null, "raman_active": false, "kinetic_energy": "H 100%", "motion": "stretches Mg–H"}, {"frequency_cm-1": 880, "symmetry": "B2u", "relative_intensity": null, "raman_active": false, "kinetic_energy": "H 97%"}, {"frequency_cm-1": 965, "symmetry": "E2g", "relative_intensity": null, "raman_active": true, "kinetic_energy": "H 100%", "motion": "stretches Mg–H"}, {"frequency_cm-1": 991, "symmetry": "A2u (∥ c)", "relative_intensity": 21, "raman_active": false, "kinetic_energy": "H 99%", "motion": "stretches Mg–H"}, {"frequency_cm-1": 1000, "symmetry": "E1u (⊥ c)", "relative_intensity": 6, "raman_active": false, "kinetic_energy": "H 100%", "motion": "stretches Mg–H"}, {"frequency_cm-1": 1006, "symmetry": "E1g", "relative_intensity": null, "raman_active": true, "kinetic_energy": "H 100%", "motion": "stretches Mg–H"}, {"frequency_cm-1": 1011, "symmetry": "E2g", "relative_intensity": null, "raman_active": true, "kinetic_energy": "H 100%", "motion": "stretches Mg–H"}, {"frequency_cm-1": 1094, "symmetry": "E1u (⊥ c)", "relative_intensity": 33, "raman_active": false, "kinetic_energy": "H 100%", "motion": "stretches Mg–H"}, {"frequency_cm-1": 1100, "symmetry": "E2u", "relative_intensity": null, "raman_active": false, "kinetic_energy": "H 100%", "motion": "stretches Mg–H"}, {"frequency_cm-1": 1115, "symmetry": "B1g", "relative_intensity": null, "raman_active": false, "kinetic_energy": "H 97%", "motion": "stretches Mg–H"}, {"frequency_cm-1": 1186, "symmetry": "B2u", "relative_intensity": null, "raman_active": false, "kinetic_energy": "H 100%", "motion": "stretches Mg–H"}, {"frequency_cm-1": 1198, "symmetry": "A1g", "relative_intensity": null, "raman_active": true, "kinetic_energy": "H 100%", "motion": "stretches Mg–H"}, {"frequency_cm-1": 1240, "symmetry": "A2u (∥ c)", "relative_intensity": 3, "raman_active": false, "kinetic_energy": "H 100%", "motion": "stretches Mg–H"}, {"frequency_cm-1": 1267, "symmetry": "B2u", "relative_intensity": null, "raman_active": false, "kinetic_energy": "H 99%", "motion": "stretches Mg–H"}, {"frequency_cm-1": 1328, "symmetry": "B1g", "relative_intensity": null, "raman_active": false, "kinetic_energy": "H 100%", "motion": "stretches Mg–H"}, {"frequency_cm-1": 1332, "symmetry": "A1g", "relative_intensity": null, "raman_active": true, "kinetic_energy": "H 100%", "motion": "stretches Mg–H"}]}, "ground_state": {"method": "r²SCAN", "program": "dft", "energy_above_hull_meV_per_atom": 0, "magnetic_order": "none"}, "notes_on_the_results": {"notes": ["The second strongest line, at 602 cm⁻¹, is 91% as strong as the strongest, so a small error could make them change places.", "The Born charges, as means over directions and each element's atoms, are 1.02 for Rb, 1.84 for Mg and −0.96 for H."]}, "run_times": {"this_property": ["r²SCAN DFPT Γ-point phonons, permittivity and Born charges with their ground state (30 atoms, 32 k-points, further k-points of its own for the field's response): 38 s on 16 vCPUs (AMD EPYC)."]}}